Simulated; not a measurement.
{"subject": "Diffusion of one W adatom on Si(111), with one CH₃ on each top Si atom", "series": ["Adatoms on Si(111), with one CH₃ on each top Si atom, in which the adatom changes"], "substrate": "The cell has C₉H₃₆Si₅₄ and one adatom, in 11.53 × 11.53 Å at 120°, and is 26.4 Å high. The slab was cut from the bulk crystal, with 3 bilayers and an H-capped back. The lowest bilayer and its H are held. Its lattice constants are r²SCAN+rVV10's. The clean slab was relaxed in each semilocal method, also from one random shake, which found nothing lower by over 0.02 eV.", "method": {"r²SCAN+rVV10": "Plane-wave PAW in the DFT code, with a cutoff of 510 eV (the middle of a smooth one), 2 × 2 k-points centred on Γ, Gaussian smearing of 0.01 eV extrapolated to zero, and a dipole correction. Spin is collinear, with a free moment. Each site and saddle is converged to 0.03 eV/Å on DFT's own forces, and each saddle's DFT curvature along its path is negative or nearly zero, unless a doubt says otherwise. Forces had an SCF tolerance of 1e-6 eV an atom, which is looser than the default. Each energy had the default, and the program's search for lower electronic states.", "rev-vdW-DF2": "Converged in the same way in the same cell, with a cutoff of 510 eV. Its points began at r²SCAN+rVV10's, and it had no search of its own for other sites or paths.", "PBEsol": "Converged in the same way in the same cell, with a cutoff of 510 eV. Its points began at r²SCAN+rVV10's, and it had no search of its own for other sites or paths.", "HSE06+D3(BJ)": "Single points on r²SCAN+rVV10's structures, at 510 eV, with the search for lower electronic states. D3 has its published weights, under which its coefficients can jump along a path, so the barriers are HSE06's without it. Only each route's highest saddle was repeated.", "search": "The learned potential PET-MAD-S v1.6.0, corrected to this case's 193 r²SCAN+rVV10 points, proposed the structures. From 8 unlike places it found 36 sites and traced 24 paths between sites. Exchange with the surface's atoms isn't covered. Those counts may include copies that differ only by a turn of a methyl group. Every energy here is DFT's, but which sites a saddle joins, and the stability of each point in other directions, rest on that corrected potential. Two uncorrected potentials also relaxed starts on and between the surface's caps, and gave no new low site. Routes that stop at a minimum beneath the surface weren't sought.", "left_out": "The energies have no zero-point or thermal part, and no spin–orbit coupling. The cell is neutral, and the surface has no defects but those named."}, "known_errors": ["Against 87 measured barriers on flat faces, mostly of metals, r²SCAN+rVV10's median error is 26% (0.08 eV), more often too high than too low, which misses our mark of 20%. Between cases that share an adatom or a substrate and differ by over 0.1 eV, it has the right order in 169 of 186 pairs, with a mean error of 47% of the mean difference. The measurements have errors too, and those of different laboratories sometimes differ severalfold. Only 9 of them aren't on metals (Ge(001), Si(001), TiO2(110), graphene), and there the median error is 31% (0.09 eV), or 26% in PBEsol.", "Against 26 measured adsorption energies of metal atoms, nearly all on metals, r²SCAN+rVV10's median error is 26% (0.53 eV; always guessing the measured median gives 15%), and it binds too strongly in 21. That misses our mark of 10%.", "A harder search from other starts, begun on another potential, was made for 19 random cases of this sort (4 slower ones, on the less symmetric faces above all, had not ended, and may do worse). It changed 1 of 18 barriers by over 0.03 eV (+0.12 eV), and 3 more had a value in only one of the searches. Rearranged structures are only met by chance, and it met one over 0.1 eV below the usual search's lowest in 4 of those cases. In one its lowest site was 0.1 eV (3%) lower.", "Thicker or wider slabs of this sort weren't tried with an adatom."], "meanings": "An adsorption energy is from the clean slab and the free atom, and is negative where the atom binds. A barrier for hopping is the highest saddle on the lowest route that was found from the adatom's lowest site to a copy of it, less that site's energy. A structure counts as rearranged, and not as a site, if an atom of the slab has left its place, or if the adatom lies over 2 Å below where it would touch the slab from above (by covalent radii). The capping C isn't counted in that height, so a site may lie between the caps or under them. At a site no such C has come off the slab. Hydrogen isn't counted in that height, and at a site the hydrogens may have turned, and one may have left its atom, by up to 4.2 Å.", "doubts": ["Some of these results are doubtful; see the notes after them."], "energies_eV": {"adsorption energy": {"rev-vdW-DF2": -3.751, "PBEsol": -4.664, "HSE06+D3(BJ)": -3.14}, "adsorption energy in the rearranged structure": {"r²SCAN+rVV10": -3.593}}, "not_found": ["r²SCAN+rVV10 has no barrier for hopping in the easiest direction, as its search ended with no route whose site and highest saddle it had both matched to converged ones."], "agreement_between_methods": ["The adsorption energy spans 1.524 eV among these 4 methods, or 41% of their mean size.", "They agree on the sign of each energy that more than one of them gives."], "sites_and_saddles_in_r²SCAN+rVV10": {"lowest site": {"nearest_neighbours_A": "1 H at 1.69, 1 H at 2.20, 1 C at 2.22, 1 Si at 2.39, 1 Si at 2.42, 1 Si at 2.45, 1 Si at 2.48, 1 C at 2.67, 1 Si at 2.74, 1 Si at 2.79", "height_over_the_clean_slab's_outermost_atom_A": -1.68, "most_displaced_atom_of_the_slab_but_any_H_that_keeps_its_bond": "H, by 1.97 Å, with its neighbours 1 W at 1.69 Å", "adatom's_Hirshfeld_moment_muB": 0.0, "highest_filled_and_lowest_empty_level_at_the_sampled_k_points_from_the_vacuum_eV": {"r²SCAN+rVV10": [-3.74, -3.13], "HSE06+D3(BJ)": [-3.94, -2.96]}, "atoms_around_the_adatom_A": "W 0.00 0.00 0.00; H 0.55 0.72 1.43; H 0.21 -1.28 1.77; C -1.83 0.55 1.13; Si -0.01 1.93 -1.41; Si 2.26 0.85 -0.05; Si 0.07 -2.38 -0.58; Si -2.24 0.85 -0.63; C 0.06 -2.31 1.34; Si 2.06 -1.22 -1.34; Si -1.99 -1.30 -1.46; H -2.31 -0.31 1.59; H -1.77 1.39 1.83; H -0.90 -2.64 1.74; H 0.86 -2.91 1.76; C 3.01 0.96 1.70; H 0.59 3.18 1.61; H 2.85 0.03 2.23; H 2.40 1.71 2.20; Si 0.02 4.14 -0.61"}, "rearranged structure": {"energy_over_the_lowest_site_eV": -0.366, "nearest_neighbours_A": "2 H at 1.70, 2 C at 2.10, 1 Si at 2.35, 1 Si at 2.46, 2 H at 2.58, 2 Si at 2.79", "height_over_the_clean_slab's_outermost_atom_A": -0.95, "most_displaced_atom_of_the_slab_but_any_H_that_keeps_its_bond": "H, by 1.99 Å, with its neighbours 1 W at 1.70 Å", "adatom's_Hirshfeld_moment_muB": 0.0, "highest_filled_and_lowest_empty_level_at_the_sampled_k_points_from_the_vacuum_eV": {"r²SCAN+rVV10": [-4.31, -3.2]}, "atoms_around_the_adatom_A": "W 0.00 0.00 0.00; H -1.36 0.24 0.98; H -0.42 -1.37 0.91; C 1.83 -0.93 0.44; C 0.02 2.05 0.45; Si 0.28 0.17 -2.33; Si -2.03 -1.18 -0.74; H 2.41 -0.12 0.91; H 0.97 2.17 0.99; Si 2.16 -1.04 -1.42; Si 0.17 2.40 -1.41; H -0.77 2.60 0.95; H 1.98 -1.85 0.99; H -2.97 1.56 0.96; H 0.37 -3.39 0.98; C -3.01 -1.77 0.77; H -2.36 -2.41 1.37; H -3.26 -0.90 1.39; H 3.01 1.95 0.92; Si -3.68 0.02 -2.01; Si -1.83 -3.20 -2.01"}}, "clean_surface": {"band_edges_on_a_Γ_centred_3x3_mesh_from_the_vacuum_eV": {"r²SCAN+rVV10": [-3.96, -2.72], "HSE06+D3(BJ)": [-4.23, -2.56]}, "the_same_at_the_k_points_of_the_adatom's_runs,_which_can_miss_the_edges": {"r²SCAN+rVV10": [-3.96, -2.73], "HSE06+D3(BJ)": [-4.23, -2.56]}}, "free_atom": {"moment_muB": {"r²SCAN+rVV10": 6.0, "rev-vdW-DF2": 6.0, "PBEsol": 6.0, "HSE06+D3(BJ)": 6.0}, "note": "Each is that method's lowest state, while the real atom has 4 unpaired electrons (by ASE's table)."}, "notes_on_the_results": {"doubts": ["The search in r²SCAN+rVV10 stopped at its limit of paths or time, with rival routes untraced, so a barrier may be too high.", "The search met a structure in which the atom has gone beneath the surface, or displaced or reacted with its atoms, and which is 0.37 eV lower in r²SCAN+rVV10. So any barriers are those of a metastable adatom, and the barrier to that structure, which wasn't calculated, may be lower.", "At the lowest site one C–H bond has gone from 1.09 to 2.40 Å, with that H 1.69 Å from the adatom. So the adsorption energy includes a partial or whole reaction with the surface, and a hop may break and remake such bonds."]}, "run_times": ["r²SCAN+rVV10 relaxation of a clean slab (99 atoms): 86 s on 16 vCPUs (AMD EPYC).", "search for sites and paths on the learned potential PET-MAD-S v1.6.0 (100 atoms): 10,453 s on 8 vCPUs (Intel Xeon).", "r²SCAN+rVV10 single points that steer the search in the DFT code, 34 runs (100 atoms): 68 to 573 s each on 16 vCPUs (AMD EPYC, Intel Xeon, Intel Xeon 6975P-C, Intel Xeon Platinum 8488C).", "search for sites and paths on the learned potential PET-MAD-S v1.6.0, corrected to the DFT points so far, 7 runs (100 atoms): 10,802 to 31,935 s each on 16 vCPUs (AMD EPYC, Intel Xeon).", "r²SCAN+rVV10 points that settle a minimum, and its search for lower states, in the DFT code, 5 runs (100 atoms): 205 to 839 s each on 16 vCPUs (AMD EPYC, Intel Xeon).", "r²SCAN+rVV10 points that settle a saddle, and its search for lower states, in the DFT code, 2 runs (100 atoms): 161 to 213 s each on 16 vCPUs (AMD EPYC).", "search for sites between the caps, on the learned potential PET-MAD-S v1.6.0 (100 atoms): 188 s on 16 vCPUs (AMD EPYC).", "search for sites between the caps, on the learned potential PET-OMat-S v1.0.0 (100 atoms): 228 s on 16 vCPUs (AMD EPYC).", "r²SCAN+rVV10 single points that steer the search in the DFT code, 18 runs (100 atoms): 11 to 34 s each on one H100.", "r²SCAN+rVV10 points that settle a minimum, and its search for lower states, in the DFT code, 11 runs (100 atoms): 30 to 56 s each on one H100.", "r²SCAN+rVV10 points that settle a saddle, and its search for lower states, in the DFT code, 5 runs (100 atoms): 46 to 74 s each on one H100.", "r²SCAN+rVV10 single point of a clean slab, with the search for lower states, in the DFT code (99 atoms): 66 s on 16 vCPUs (AMD EPYC).", "r²SCAN+rVV10 states of a free atom in the DFT code (1 atoms): 32 s on 8 vCPUs (AMD EPYC).", "r²SCAN+rVV10 single point of a clean slab, for its band edges, in the DFT code (99 atoms): 8 s on one H200.", "rev-vdW-DF2 relaxation of a clean slab, 2 runs (99 atoms): 27 to 141 s each on 16 vCPUs (AMD EPYC).", "rev-vdW-DF2 points that settle a minimum, and its search for lower states, in the DFT code, 2 runs (100 atoms): 36 to 42 s each on one H100.", "PBEsol relaxation of a clean slab, 2 runs (99 atoms): 20 to 105 s each on 16 vCPUs (AMD EPYC, Intel Xeon).", "PBEsol points that settle a minimum, and its search for lower states, in the DFT code, 2 runs (100 atoms): 35 to 40 s each on one H100.", "rev-vdW-DF2 single point of a clean slab, with the search for lower states, in the DFT code (99 atoms): 82 s on 16 vCPUs (AMD EPYC).", "rev-vdW-DF2 states of a free atom in the DFT code (1 atoms): 27 s on 8 vCPUs (AMD EPYC).", "PBEsol single point of a clean slab, with the search for lower states, in the DFT code (99 atoms): 137 s on 16 vCPUs (Intel Xeon).", "PBEsol states of a free atom in the DFT code (1 atoms): 14 s on 8 vCPUs (AMD EPYC).", "HSE06+D3(BJ) single point of a clean slab, with the search for lower states, in the DFT code (99 atoms): 576 s on 32 vCPUs (AMD EPYC 9755).", "HSE06+D3(BJ) states of a free atom in the DFT code (1 atoms): 36 s on 8 vCPUs (AMD EPYC).", "HSE06+D3(BJ) single point of a clean slab, for its band edges, in the DFT code (99 atoms): 78 s on 32 vCPUs (AMD EPYC 9755).", "HSE06+D3(BJ) single points, with the search for lower states, in the DFT code (100 atoms): 24 s on one H100."]}